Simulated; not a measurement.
{"formula": "Mg2InSbO6", "space_group": "R3", "property": "surface energy and band edges", "of": {"face": "(1 0 -1 1)", "terminations": ["O, with In at 0.43 Å beneath it as cut", "O, with Mg at 0.31 Å beneath it as cut"]}, "method": {"name": "r²SCAN on a slab", "program": "dft"}, "notes": ["The cut breaks 11.6 Mg–O (2.05 to 2.19 Å), 7.7 In–O (2.10 to 2.26 Å) and 3.9 Sb–O (2.03 Å) bonds per nm², for the two new faces together.", "The slab's two sides differ, so its energy and stress are their means, and any pair of numbers is in the order of the terminations.", "The slab is bare and stoichiometric. A learned potential (PET-OMat) chose its cut.", "The values leave out spin–orbit coupling.", "The remaining notes are on the crystal's structure and ground state.", "The gap in r²SCAN is typically 20 to 30% too narrow, by our tests."], "caution": "Some of these results are doubtful; see the notes after them.", "values": {"mean_surface_energy_J_per_m2": null, "ionisation_energy_eV": null, "electron_affinity_eV": null}, "structure": {"cell": {"a": 5.248, "c": 14.098}, "sites": [["Mg", "3a", 0, 0, 0], ["Mg", "3a", 0, 0, 0.4945], ["In", "3a", 0, 0, 0.2109], ["Sb", "3a", 0, 0, 0.7011], ["O", "9b", 0.0105, 0.7154, 0.6064], ["O", "9b", 0.0281, 0.345, 0.7673]], "relaxed_in": "r²SCAN", "starting_structure": "a calculated one, made by putting other elements into a structure from the Materials Project or the Crystallography Open Database and relaxing it with the learned potential PET-OMat", "slab": {"atoms": 50, "thickness_A": 21.6, "surface_cell": {"a": 5.25, "b": 5.59, "gamma": 118.0}}}, "ground_state": {"method": "r²SCAN", "program": "dft", "energy_above_hull_meV_per_atom": 0, "magnetic_order": "none"}, "notes_on_the_results": {"notes": ["As cut, the slab has an electric field inside, from a polar cut or from charge that passes between its sides, and it wasn't relaxed. Another termination of this face needn't have one. Such a field tilts a slab's levels, and makes its energy depend on its thickness. So its figures are unreliable, and none is given as a value."], "on_the_method": {"known_error": "None applies, since it gives no value."}}, "run_times": {"this_property": ["The learned potential PET-OMat, first guess at the structure, which DFT may not use (10 atoms): 11 s on 4 vCPUs (AMD EPYC).", "The learned potential PET-OMat, screening and relaxations of candidate slabs, 6 runs (at most 128 atoms): from 1.8 min (1 face) to 5.5 min (14 faces) on 16 vCPUs, summing to 17 min.", "r²SCAN single point, 21 runs: from 14 s (50 atoms, 16 k-points, cell with vacuum) to 5.2 min (100 atoms, 64 k-points, cell with vacuum) on 16 vCPUs, summing to 27 min.", "r²SCAN single point, 8 runs: from 11 s (10 atoms, 112 k-points) to 65 s (20 atoms, 63 k-points) on 4 vCPUs, summing to 4.6 min.", "r²SCAN relaxation in a fixed cell, 2 runs (9 k-points, cell with vacuum): 34 s (60 atoms, 7 steps) and 41 s (40 atoms, 10 steps) on 16 vCPUs (AMD EPYC).", "r²SCAN single point with band energies (60 atoms, 12 k-points, bands at 29 k-points, cell with vacuum): 58 s on 16 vCPUs (AMD EPYC).", "r²SCAN single point with band energies (10 atoms, 4×4×4 k-mesh, bands at 1 k-point): 21 s on 4 vCPUs (Intel Xeon).", "HSE06 single point with band energies (10 atoms, 4×4×4 k-mesh, bands at 2 k-points): 26 s on 16 vCPUs (AMD EPYC).", "HSE06 single point (40 atoms, 6 k-points, cell with vacuum): 53 s on 16 vCPUs (AMD EPYC).", "Together these used 13 vCPU-hours.", "These runs were for 7 cuts of its faces together."]}}